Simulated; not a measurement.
{"formula": "CdCON2H4Cl2", "space_group": "P-1", "property": "point defect", "of": {"defect": "N vacancy", "site_is_one_of": [["N", "2i", 0.2288, 0.8386, 0.4151], ["N", "2i", 0.4802, 0.0613, 0.8011]]}, "method": {"name": "DD-RSH-CAM supercell at one k-point, with the atoms held where r²SCAN+rVV10 left them after a search in PBEsol, and corrected for its size", "program": "VASP 6.6.1, with our DFT code for the band gap and the permittivities, and pydefect 0.10.1 for the correction", "known_error": "Seven anion vacancies' levels were 0.2 eV from measured ones on average."}, "notes": ["Charges from +3 to +1 were calculated, in a supercell of 88 atoms whose images lie 10.4 Å apart. There, at one mean-value k-point, away from Γ, VASP relaxed seven defect structures with PBEsol, and then, with r²SCAN+rVV10, the best at each charge that the defect held. A relaxation stops, often at its first step in the second functional, once it is predicted to gain under 4 meV more in the first or 8 meV in the second, and that gain is counted. One that runs out of steps may have up to 50 meV left. The size correction (after Kumagai and Oba) uses a static permittivity of 4.6 to 6.9 by axis.", "Only the nearest neighbours are listed, so longer bonds may be left out.", "In our tests on nine oxides of Zn, Cd or main-group metals, DD-RSH-CAM's gap was always wider than the measured one, by 0.7 eV on average. So this gap may be too wide, and levels may lie nearer one edge or both than is given.", "The remaining notes are on the crystal's structure and ground state.", "The gap in r²SCAN+rVV10 is typically 20 to 30% too narrow, by our tests."], "caution": "Some of these results are doubtful; see the notes after them.", "structure": {"cell": {"a": 3.739, "b": 8.072, "c": 9.648, "alpha": 76.63, "beta": 85.81, "gamma": 83.45}, "sites": [["Cd", "2i", 0.2633, 0.3823, 0.1828], ["C", "2i", 0.3221, 0.9713, 0.3135], ["O", "2i", 0.2145, 0.1228, 0.3245], ["N", "2i", 0.2288, 0.8386, 0.4151], ["N", "2i", 0.4802, 0.0613, 0.8011], ["H", "2i", 0.0828, 0.8579, 0.5041], ["H", "2i", 0.3343, 0.7182, 0.4134], ["H", "2i", 0.3727, 0.182, 0.801], ["H", "2i", 0.3698, 0.964, 0.8697], ["Cl", "2i", 0.19, 0.695, 0.9894], ["Cl", "2i", 0.2933, 0.5015, 0.6816]], "relaxed_in": "r²SCAN+rVV10", "starting_structure": "a measured one from the Crystallography Open Database"}, "values": {"host_band_gap_eV": 7.36, "stable_charges": [1, 0], "further_charges_may_be_stable": true, "transition_levels": [{"charges": "+1/0", "above_valence_band_eV": 5.89, "below_conduction_band_eV": 1.47}]}, "ground_state": {"method": "r²SCAN+rVV10", "program": "our DFT code", "energy_above_hull_meV_per_atom": 11, "magnetic_order": "none"}, "notes_on_the_results": {"notes": ["VASP then ran DD-RSH-CAM on two of the defect's structures and on the perfect cell, with the atoms held. Those are the states that were stable in r²SCAN or might become so, and the hybrid hasn't tested any other charge. The valence-band top is the perfect cell's highest level, moved by r²SCAN's step from its k-point to the true top, and the gap of 7.4 eV is DD-RSH-CAM's by our DFT code. DD-RSH-CAM's share of exact exchange falls from 100% at short range to 35% at long range, which is the inverse of the crystal's electronic permittivity, and is half way between at 0.4 Å.", "As the Fermi level rises through the gap, the defect's charge goes from +1 to 0. (+1/0) lies 5.89 eV above the valence-band top and 1.47 eV below the conduction-band bottom. No negative state was found to be stable in the gap (but no starting structure put a second electron into the first one's distortion).", "Counting from the valence-band top, the study from r²SCAN+rVV10's energies, in HSE06's gap of 5.3 eV, has (+1/0) at 3.66 eV. That puts (+1/0) 1.60 eV below HSE06's conduction-band bottom. That study's energy at a charge of 0 isn't plain r²SCAN's, whose self-interaction tends to spread a carrier. The trapped electron's energy is taken from its orbital, as calculated in the same structure without that carrier.", "At a charge of +1, one H atom nearby moves 1.7 Å away from the site, and then has 1 O at 1.05 Å, while one other H atom moves 1.1 Å towards the site. At a charge of 0, with one unpaired electron and 63% of the atoms' spin on one Cd, one H atom nearby moves 1.6 Å away from the site, and then has 2 O at 1.12 to 1.33 Å, while 2 other H atoms move 0.9 to 1.2 Å.", "At a charge of +1, DD-RSH-CAM leaves a force of 1.4 eV/Å, net of any in the perfect cell, on an atom, so that state might gain up to some tenths of an eV by relaxing. With self-interaction taken out, the study in r²SCAN traps an electron 1.60 eV from the conduction-band bottom, at a charge of 0. Methods can differ by half an eV or more on such a carrier, even on one structure.", "It didn't settle on every site, so a lower one may have been missed. No run was made at a negative charge, since the search stops where PBEsol shows no level of the defect's own for more electrons, so such a state isn't ruled out.", "The study in r²SCAN has these doubts, which the hybrid hasn't tested. With the Fermi level at the valence-band top, O on N's site and a distant vacancy of O together cost 2.0 eV less, so there this vacancy may turn into such a pair."]}, "run_times": {"this_property": ["Our DFT code, r²SCAN DFPT permittivity and Born charges with their ground state (22 atoms, 36 k-points, further k-points of its own for the field's response): 31 s on 16 vCPUs (AMD EPYC).", "Our DFT code, RPA@r²SCAN dielectric matrix at one q-point with its ground state (22 atoms, 3 k-points, 1,173 empty bands, 150 eV screening cutoff): 42 s on 16 vCPUs (Intel Xeon).", "Our DFT code, DD-RSH-CAM single point (22 atoms, 20 k-points): 80 s on 16 vCPUs (Intel Xeon).", "Our DFT code, DD-RSH-CAM's screened stand-in single point with band energies (22 atoms, 20 k-points, bands at 2 k-points): 98 s on 16 vCPUs (AMD EPYC).", "Our DFT code, r²SCAN single point (22 atoms, 36 k-points): 17 s on 4 vCPUs (AMD EPYC).", "Our DFT code, r²SCAN single point (22 atoms, 144 k-points): 12 s on 16 vCPUs (AMD EPYC).", "Our DFT code, r²SCAN single point with band energies, 2 runs (22 atoms, 36 k-points): 7 s (bands at 29 k-points) and 14 s (bands at 131 k-points) on 16 vCPUs (AMD EPYC).", "Our DFT code, HSE06 single point with band energies (22 atoms, 20 k-points, bands at 2 k-points): 46 s on 16 vCPUs (AMD EPYC).", "Our DFT code, r²SCAN single point with band energies (22 atoms, 96 k-points, bands at 4 k-points): 9 s on 16 vCPUs (AMD EPYC).", "Our DFT code, r²SCAN DFPT Γ-point phonons, permittivity and Born charges with their ground state (22 atoms, 36 k-points, further k-points of its own for the field's response): 41 s on 16 vCPUs (AMD EPYC).", "pydefect, finite-size charge corrections, 21 runs: 2 to 5 s each on 4 vCPUs, summing to 67 s.", "Its runs, timed or not, include those on the perfect crystal, and the semilocal search for the defect's structures."]}}